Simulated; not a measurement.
{"material": "I4₁md TaAs(103) on R-3c InF₃(10-14)", "family": "metals on semiconductors and insulators", "design": {"substrate": "InF3", "film": "TaAs", "fit": 1}, "method": "One abrupt interface between two stoichiometric slabs in vacuum, at 0 K, with the film strained to the substrate. Indices are on the axes of each space group's standard setting. Each crystal was relaxed beforehand in r²SCAN+rVV10 in VASP. The learned potential PET-MAD ranked its faces and endings, and with D3 chose the arrangement, and but for magnetic metals and some other magnets set the film's thinning and inner displacements and each slab's far face, which DFT holds as they are. r²SCAN+rVV10 in our DFT code (PAW, 480 eV, dipole correction) relaxed up to 6 Å on each side of the interface, and the same atoms of each slab alone, for up to three pairs of endings. The values are those of the pair with the highest work of separation less the cost of its two cuts, which is the potential's less what the bare slabs gain in DFT. Band edges are those of the unstrained bulk crystals in HSE06, plus any spin–orbit shift from r²SCAN in VASP, lined up by the atoms' potentials in each slab's middle, and followed to the interface along any field there.", "check_against_measurements": {"summary": "The barriers were compared with published measurements on 249 pairs, whatever face was measured and with a pair's two barriers related by its measured gap, and were 0.45 eV off for electrons and 0.53 for holes (root mean square), with the largest misses on wide gaps. Their differences between two substrates under one metal beat predicting none, though for electrons only narrowly without the gaps of over 5 eV, but those between two metals on one substrate didn't: they were 0.44 eV off against 0.38, though 70% of those measured at 0.2 eV or more had the right sign. The works were compared with those of 62 pairs, mostly from liquid drops on ceramics or glass and then raised by 28% (the median by which the solid metals' calculated surface energies exceed their liquids' measured surface tensions), and were 0.76 J/m² too high on average, most of all on nitrides, SiC and diamond, and their differences were worse than predicting none (1.04 against 0.54 J/m²). The dipole is unchecked. Where two metals' barriers were calculated to differ by 0.65 eV or more, the measured difference was typically a third of that, so a ranking of metals is the calculation's, and may not hold in real contacts. The 25 electron barriers that were calculated at 0.6 eV or less, with 1.5 eV or more for holes, were 0.5 eV too low on average. About a fifth of the library was added after this comparison: most of its magnets, ordered alloys and semimetals, every crystal of over 24 atoms, and those with Pr, Nd or a noble gas. Eleven electron barriers with those metals, seven of them Cr's, were then 0.77 eV off, or 0.43 without Cr on BN, which was 2.2 eV too low. Three more were stopped unfinished.", "properties": {"electron barrier": {"bar": "missed, with an error in a change of substrate of 0.63 eV, against a bar of 0.40 and 1.31 for predicting no change", "least_change_taken_as_resolved": "0.65 eV"}, "hole barrier": {"bar": "missed, with an error in a change of substrate of 0.80 eV, against a bar of 0.40 and 1.71 for predicting no change", "least_change_taken_as_resolved": "0.8 eV"}}, "failed": {"a barrier's change between two metals on one substrate": "an error of 0.44 eV, against a bar of 0.40 and 0.38 for predicting no change", "work of separation": "an error in a change of 1.04 J/m², against a bar of 0.45 and 0.54 for predicting no change"}}, "known_limit": "Against measurements of liquid metals on crystals with a gap, this method's works of separation did worse than predicting no change. They are those of ideal, clean faces, and can be many times the measured ones, above all on diamond, SiC and nitrides. Our DFT code often warns that a k-mesh, which is shifted off Γ, lacks the crystal's symmetry. For 107 bulk crystals with that warning, the HSE06 gaps were within 0.1 eV of VASP's. Its effect on the slabs is untested.", "warnings": ["Nothing tests how far the two crystals would react in time, or whether this interface could be grown. Other faces, endings or oxygen contents can give very different values."], "caution": "Some of these results are doubtful; see the notes after them.", "substrate": {"formula": "InF3", "space_group": "R-3c", "lattice_lengths_A": [5.083, 5.083, 14.821], "face": "(10-14)", "cells_in_the_ending": 1, "outer_planes_before_relaxing": "F₂, In₂F₂ at 1.0 Å, F₂ at 1.9 Å, F₂ at 2.8 Å", "on_the_relaxed_bare_face": "each element's outermost atom lies at a depth of 0.0 Å for F and 1.3 Å for In", "hse06_gap_eV": 6.44, "r2scan_rvv10_gap_without_spin_orbit_coupling_eV": 5.04, "spin_orbit_coupling_included": true, "bare_ionisation_energy_eV": 11.4, "bare_electron_affinity_eV": 4.96}, "film": {"formula": "TaAs", "space_group": "I4_1md", "lattice_lengths_A": [3.437, 3.437, 11.67], "face": "(103)", "cells_in_the_ending": 1, "outer_planes_before_relaxing": "As, TaAs at 0.6 Å, Ta at 1.3 Å, As at 2.6 Å", "on_the_relaxed_bare_face": "each element's outermost atom lies at a depth of 0.0 Å for As and 0.9 Å for Ta", "note": "The lattice lengths are the unstrained crystal's, and the bare levels the strained film's.", "bare_work_function_eV": 4.85}, "fit": "3 cells of TaAs(103) on 2 of InF₃(10-14), with [33-1] along [3-2-1-1], in 78.0 Å² and 172 atoms; the film is strained by −1.4% and −1.5% in the plane and +1.1% along its normal", "values": {"electron_barrier_eV": 0.75, "hole_barrier_eV": 5.69, "work_of_separation_J_per_m2": 1.05, "shortest_distance_across_A": 1.92, "interface_dipole_eV": -0.86}, "standard_errors": {}, "definitions": {"electron_barrier_eV": "The substrate's conduction edge less the Fermi level.", "hole_barrier_eV": "The Fermi level less the substrate's valence edge.", "work_of_separation_J_per_m2": "The energy to part the interface into two relaxed slabs, with the film still strained.", "shortest_distance_across_A": "The shortest distance between an atom of the substrate and one of the film.", "interface_dipole_eV": "How far joining raises the film's levels against the substrate's, from where a common vacuum level puts them."}, "search": ["the learned potential PET-MAD, with D3's dispersion, relaxed 32 placings, and has a work of separation of 1.35 J/m² for this one", "InF₃ ends, before relaxing and in one cell of its face, in F₂, In₂F₂ at 1.0 Å, F₂ at 1.9 Å, F₂ at 2.8 Å", "TaAs ends, before relaxing and in one cell of its face, in As, TaAs at 0.6 Å, Ta at 1.3 Å, As at 2.6 Å"], "other_endings": [], "bonding": "shortest distance across 1.92 Å (Ta–F, the film's atom first); contacts within 1.17 times their covalent radii and 0.7 Å of both atoms' shortest: Ta–F 3.8 per nm² at 1.92–2.15 Å, As–In 2.6 per nm² at 2.63–2.69 Å", "structure": {"cell_A": [[5.083, 7.672, 0.0], [-5.083, 7.672, 0.0], [0.0, 0.0, 46.08]], "symbols": "F F In In F F F F F F In In F F F F F F In In F F F F F F In In F F F F F F In In F F F F F F In In F F F F F F In In F F F F F F In In F F F F F F In In F F F F F F In In F F F F F F In In F F F F F F In In F F F F F F In In F F F F F F In In F F F F Ta Ta As As Ta Ta As As Ta Ta As As Ta Ta As As Ta Ta As As Ta Ta As As Ta Ta As As Ta Ta As As Ta Ta As As Ta Ta As As Ta Ta As As Ta Ta As As Ta Ta As As Ta Ta As As Ta Ta As As", "substrate_atoms": 112, "positions_from_the_learned_potential_A": [[1.12, 3.41, 6.57], [3.95, 7.29, 6.61], [-0.06, 6.64, 8.09], [0.07, 2.79, 8.08], [-4.26, 8.53, 8.21], [-0.81, 12.37, 8.18], [-1.64, 9.76, 9.0], [1.65, 5.92, 9.0], [4.16, 6.97, 9.95], [0.93, 3.14, 9.93], [-2.52, 10.0, 10.9], [2.51, 6.17, 10.9], [-1.75, 11.93, 10.92], [-3.33, 8.1, 10.92], [0.84, 5.42, 11.85], [-0.84, 9.26, 11.85], [1.67, 2.64, 12.76], [3.41, 6.48, 12.76], [0.0, 5.71, 13.73], [0.0, 1.87, 13.73], [0.81, 7.63, 13.73], [-0.81, 11.46, 13.73], [-1.67, 8.78, 14.7], [1.67, 4.94, 14.7], [-0.87, 13.68, 15.59], [0.87, 2.17, 15.59], [-2.54, 9.08, 16.56], [2.54, 5.24, 16.56], [-1.74, 10.99, 16.56], [1.74, 7.16, 16.56], [0.87, 4.47, 17.53], [-0.87, 8.31, 17.53], [-3.41, 9.38, 18.43], [3.41, 5.54, 18.43], [0.0, 4.77, 19.4], [0.0, 0.94, 19.4], [0.81, 6.69, 19.4], [-0.81, 10.53, 19.4], [-1.67, 7.84, 20.36], [1.67, 4.0, 20.36], [-0.87, 12.73, 21.28], [-4.26, 8.89, 21.31], [-2.56, 8.14, 22.18], [2.51, 4.32, 22.2], [-1.82, 10.07, 22.24], [1.74, 6.26, 22.23], [1.06, 3.71, 23.63], [4.21, 7.52, 23.26], [-3.43, 8.48, 24.11], [-1.53, 12.41, 23.94], [0.15, 4.57, 25.32], [-4.93, 7.46, 25.01], [1.36, 6.22, 24.95], [-0.75, 9.77, 24.8], [3.98, 6.2, 25.95], [-2.47, 8.98, 26.55], [1.12, 11.08, 6.57], [-1.13, 7.29, 6.61], [-0.06, 14.31, 8.09], [0.07, 10.46, 8.08], [0.83, 8.53, 8.21], [-0.81, 4.7, 8.18], [3.44, 9.76, 9.0], [-3.43, 5.92, 9.0], [-0.92, 6.97, 9.95], [0.93, 10.81, 9.93], [2.57, 10.0, 10.9], [-2.57, 6.17, 10.9], [-1.75, 4.26, 10.92], [1.75, 8.1, 10.92], [0.84, 13.09, 11.85], [-0.84, 1.59, 11.85], [1.67, 10.31, 12.76], [-1.67, 6.48, 12.76], [0.0, 13.38, 13.73], [0.0, 9.54, 13.73], [-4.28, 7.63, 13.73], [-0.81, 3.79, 13.73], [3.41, 8.78, 14.7], [1.67, 12.61, 14.7], [-0.87, 6.01, 15.59], [0.87, 9.84, 15.59], [2.54, 9.08, 16.56], [-2.54, 5.24, 16.56], [-1.74, 3.32, 16.56], [-3.35, 7.16, 16.56], [0.87, 12.14, 17.53], [4.21, 8.31, 17.53], [1.67, 9.38, 18.43], [-1.67, 5.54, 18.43], [0.0, 12.44, 19.4], [0.0, 8.61, 19.4], [-4.28, 6.69, 19.4], [-0.81, 2.85, 19.4], [3.41, 7.84, 20.36], [1.67, 11.68, 20.36], [-0.83, 5.06, 21.32], [0.82, 8.92, 21.3], [2.54, 8.17, 22.16], [-2.52, 4.29, 22.24], [3.37, 10.07, 22.18], [-3.32, 6.22, 22.39], [1.01, 11.35, 23.48], [-0.89, 7.38, 23.2], [1.81, 8.69, 24.02], [-1.52, 4.41, 24.14], [-0.08, 11.76, 25.2], [0.12, 7.92, 24.91], [-3.79, 5.74, 25.24], [-0.4, 1.29, 26.39], [-0.92, 6.43, 25.92], [1.09, 8.94, 26.53], [-2.28, 3.65, 39.08], [2.8, 7.86, 38.73], [1.11, 13.18, 39.51], [1.11, 9.66, 38.27], [-2.28, 5.74, 37.27], [2.8, 10.23, 36.33], [2.8, 7.59, 36.27], [1.11, 12.12, 35.68], [1.1, 8.09, 34.4], [-2.28, 4.83, 33.71], [2.8, 9.92, 33.73], [2.8, 6.66, 33.05], [1.1, 10.33, 31.81], [1.1, 7.08, 31.08], [-2.29, 4.5, 31.17], [2.81, 8.94, 30.43], [1.12, 12.58, 29.24], [1.15, 9.35, 28.5], [1.11, 6.74, 28.51], [-2.25, 3.54, 27.72], [1.11, 3.65, 39.08], [-3.98, 7.86, 38.73], [-0.59, 5.51, 39.51], [-0.59, 1.98, 38.27], [1.1, 5.74, 37.27], [1.1, 2.56, 36.33], [-3.98, 7.59, 36.27], [-0.59, 4.44, 35.68], [4.49, 8.09, 34.4], [1.11, 4.83, 33.71], [1.1, 2.24, 33.73], [-3.98, 6.66, 33.05], [-0.58, 2.67, 31.81], [4.5, 7.08, 31.1], [1.11, 4.5, 31.15], [-3.98, 8.95, 30.4], [-0.61, 4.93, 29.27], [-0.59, 1.67, 28.47], [-0.6, 14.41, 28.52], [1.03, 3.61, 27.68], [-0.59, 11.33, 39.08], [-0.59, 7.86, 38.73], [2.8, 5.51, 39.51], [-2.28, 9.66, 38.27], [-0.59, 13.41, 37.27], [-0.59, 10.23, 36.33], [-0.59, 7.59, 36.27], [2.8, 4.44, 35.68], [-2.28, 8.09, 34.4], [-0.59, 12.5, 33.71], [-0.59, 9.92, 33.73], [-0.59, 6.66, 33.05], [-2.28, 10.33, 31.8], [-2.29, 7.09, 31.09], [-0.59, 12.17, 31.15], [-0.59, 8.95, 30.39], [2.79, 4.9, 29.22], [-2.33, 9.36, 28.41], [-2.29, 6.75, 28.51], [-0.57, 11.2, 27.73]], "relaxed_positions_A": [[1.12, 3.41, 6.57], [3.95, 7.29, 6.61], [-0.06, 6.64, 8.09], [0.07, 2.79, 8.08], [-4.26, 8.53, 8.21], [-0.81, 12.37, 8.18], [-1.64, 9.76, 9.0], [1.65, 5.92, 9.0], [4.16, 6.97, 9.95], [0.93, 3.14, 9.93], [-2.52, 10.0, 10.9], [2.51, 6.17, 10.9], [-1.75, 11.93, 10.92], [-3.33, 8.1, 10.92], [0.84, 5.42, 11.85], [-0.84, 9.26, 11.85], [1.67, 2.64, 12.76], [3.41, 6.48, 12.76], [0.0, 5.71, 13.73], [0.0, 1.87, 13.73], [0.81, 7.63, 13.73], [-0.81, 11.46, 13.73], [-1.67, 8.78, 14.7], [1.67, 4.94, 14.7], [-0.87, 13.68, 15.59], [0.87, 2.17, 15.59], [-2.54, 9.08, 16.56], [2.54, 5.24, 16.56], [-1.74, 10.99, 16.56], [1.74, 7.16, 16.56], [0.87, 4.47, 17.53], [-0.87, 8.31, 17.53], [-3.41, 9.38, 18.43], [3.41, 5.54, 18.43], [0.0, 4.77, 19.4], [0.0, 0.94, 19.4], [0.81, 6.69, 19.4], [-0.81, 10.53, 19.4], [-1.67, 7.84, 20.36], [1.67, 4.0, 20.36], [-0.91, 12.74, 21.23], [-4.24, 8.88, 21.27], [-2.55, 8.15, 22.21], [2.49, 4.32, 22.24], [-1.83, 10.07, 22.15], [1.75, 6.26, 22.16], [1.04, 3.72, 23.61], [4.24, 7.56, 23.29], [-3.45, 8.46, 24.09], [-1.48, 12.39, 23.9], [0.13, 4.54, 25.38], [-4.92, 7.45, 25.07], [1.31, 6.2, 24.88], [-0.78, 9.75, 24.72], [3.94, 6.16, 25.88], [-2.46, 8.92, 26.52], [1.12, 11.08, 6.57], [-1.13, 7.29, 6.61], [-0.06, 14.31, 8.09], [0.07, 10.46, 8.08], [0.83, 8.53, 8.21], [-0.81, 4.7, 8.18], [3.44, 9.76, 9.0], [-3.43, 5.92, 9.0], [-0.92, 6.97, 9.95], [0.93, 10.81, 9.93], [2.57, 10.0, 10.9], [-2.57, 6.17, 10.9], [-1.75, 4.26, 10.92], [1.75, 8.1, 10.92], [0.84, 13.09, 11.85], [-0.84, 1.59, 11.85], [1.67, 10.31, 12.76], [-1.67, 6.48, 12.76], [0.0, 13.38, 13.73], [0.0, 9.54, 13.73], [-4.28, 7.63, 13.73], [-0.81, 3.79, 13.73], [3.41, 8.78, 14.7], [1.67, 12.61, 14.7], [-0.87, 6.01, 15.59], [0.87, 9.84, 15.59], [2.54, 9.08, 16.56], [-2.54, 5.24, 16.56], [-1.74, 3.32, 16.56], [-3.35, 7.16, 16.56], [0.87, 12.14, 17.53], [4.21, 8.31, 17.53], [1.67, 9.38, 18.43], [-1.67, 5.54, 18.43], [0.0, 12.44, 19.4], [0.0, 8.61, 19.4], [-4.28, 6.69, 19.4], [-0.81, 2.85, 19.4], [3.41, 7.84, 20.36], [1.67, 11.68, 20.36], [-0.87, 5.05, 21.27], [0.86, 8.92, 21.26], [2.56, 8.16, 22.19], [-2.53, 4.29, 22.28], [3.36, 10.07, 22.12], [-3.32, 6.22, 22.3], [1.0, 11.35, 23.49], [-0.87, 7.39, 23.16], [1.77, 8.69, 24.01], [-1.49, 4.41, 24.1], [-0.1, 11.73, 25.26], [0.09, 7.91, 24.93], [-3.8, 5.73, 25.19], [-0.39, 1.33, 26.37], [-0.97, 6.42, 25.87], [1.05, 8.98, 26.51], [-2.27, 3.72, 39.09], [2.81, 7.92, 38.75], [1.12, 13.24, 39.52], [1.12, 9.72, 38.29], [-2.27, 5.8, 37.29], [2.81, 10.29, 36.35], [2.81, 7.65, 36.29], [1.12, 12.18, 35.7], [1.12, 8.15, 34.41], [-2.27, 4.9, 33.73], [2.81, 9.98, 33.75], [2.81, 6.72, 33.07], [1.11, 10.37, 31.8], [1.11, 7.13, 31.08], [-2.28, 4.55, 31.17], [2.82, 8.96, 30.46], [1.14, 12.58, 29.24], [1.18, 9.32, 28.52], [1.14, 6.73, 28.49], [-2.25, 3.53, 27.72], [1.12, 3.72, 39.09], [-3.97, 7.92, 38.75], [-0.58, 5.57, 39.52], [-0.58, 2.05, 38.29], [1.12, 5.8, 37.29], [1.12, 2.62, 36.35], [-3.97, 7.65, 36.29], [-0.58, 4.51, 35.7], [4.5, 8.15, 34.41], [1.12, 4.9, 33.73], [1.11, 2.31, 33.75], [-3.97, 6.72, 33.07], [-0.57, 2.71, 31.81], [4.52, 7.14, 31.1], [1.12, 4.56, 31.15], [-3.97, 8.98, 30.42], [-0.6, 4.92, 29.25], [-0.6, 1.65, 28.48], [-0.6, 14.42, 28.52], [1.07, 3.57, 27.72], [-0.58, 11.39, 39.09], [-0.58, 7.92, 38.75], [2.81, 5.57, 39.52], [-2.27, 9.72, 38.29], [-0.58, 13.47, 37.29], [-0.58, 10.29, 36.35], [-0.58, 7.65, 36.29], [2.81, 4.51, 35.7], [-2.27, 8.15, 34.41], [-0.58, 12.57, 33.73], [-0.58, 9.98, 33.75], [-0.58, 6.72, 33.07], [-2.27, 10.36, 31.8], [-2.28, 7.14, 31.11], [-0.58, 12.22, 31.15], [-0.58, 8.97, 30.4], [2.81, 4.9, 29.22], [-2.32, 9.3, 28.4], [-2.27, 6.74, 28.53], [-0.56, 11.16, 27.78]], "largest_force_eV_per_A": 0.027}, "notes_on_the_results": {"warnings": ["TaAs has few states at its Fermi level, which its faces, strain or doping can therefore move, and it's calculated without spin–orbit coupling.", "The joined cell has rearranged, moving an atom of F in InF₃ by 2.1 Å, and another search could end elsewhere.", "The crystals have begun to react or mix, and the values include that. These atoms have lost at least half of their shortest bonds to their own crystal, and are bonded to the other: 2 F of InF₃ (from In to Ta).", "Alone, the slab of InF₃ has rearranged, moving an atom of F by 1.5 Å. Its bare levels are that slab's, and the work is measured against it.", "The calculated cell of InF₃ differs in shape from its measured one by over 5%, so the fit and the strains may not be the real crystal's."]}, "run_times": ["structure search with the learned potential PET-MAD and D3 (172 atoms): 475 s on 16 vCPUs (AMD EPYC).", "r²SCAN+rVV10 potentials and edges of a bulk crystal in our DFT code (8 atoms): 10 s on 16 vCPUs (AMD EPYC).", "HSE06 band edges of a bulk crystal in our DFT code (8 atoms): 8 s on 16 vCPUs (Intel Xeon).", "r²SCAN+rVV10 relaxation of a slab in our DFT code, 3 runs (60 to 172 atoms): 88 to 386 s each on 16 vCPUs (AMD EPYC).", "r²SCAN+rVV10 single point of a slab in our DFT code, 2 runs (112 to 172 atoms): 99 to 418 s each on 60 vCPUs (AMD EPYC).", "r²SCAN+rVV10 single point of a slab in our DFT code (60 atoms): 76 s on 16 vCPUs (AMD EPYC)."]}